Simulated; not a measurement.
{"formula": "Gd2HfO5", "space_group": "Pnma", "property": "magnetic ground state among collinear orders", "method": {"name": "r²SCAN", "program": "dft", "known_error": "On compounds whose moments are Gd's in our tests, it told rightly whether a magnet has a net moment or is an antiferromagnet in 74 of 88, and gave a net moment to 14 of the 68 antiferromagnets. Its competing phases and elements may have used one too. Put on one zero, their energies agreed within 0.13 meV per atom in nine of ten, but about one magnetic run in fifty ended in another state."}, "notes": ["The moments are spins alone, and a site's is that within a sphere whose radius is about 0.4 of its atom's shortest bond.", "A label such as Gd1 counts that element's sites, in the structure's order.", "The values with spin–orbit coupling rest on a further run, with no atom moved and the spins started along c. All the others leave it out.", "The gap in r²SCAN is typically 20 to 30% too narrow, by our tests."], "caution": "Some of these results are doubtful; see the notes after them.", "values": {"magnetic_order": "antiferromagnetic", "kind_of_order_is_decided_in_this_method": false, "net_moment_μB_per_formula_unit": 0.0, "site_moments_μB": {"Gd1": [6.87, -6.87], "Gd2": [6.88, -6.88]}, "with_spin_orbit": {"sizes_of_spin_moments_μB": {"Gd": 6.84}}, "without_it_on_the_same_k_points": {"sizes_of_spin_moments_μB": {"Gd": 6.87}}, "list_of_orders": [{"order": "the ground state's order (spins opposed in all of the Gd2–Gd2 pairs at 3.67 Å and none of the Gd1–Gd2 pairs at 3.89 Å)", "energy_meV_per_magnetic_atom": -2.3}, {"order": "spins opposed in half of the Gd2–Gd2 pairs at 3.67 Å, all of the Gd1–Gd2 pairs at 3.89 Å and none of the Gd2–Gd2 pairs at 6.94 Å", "energy_meV_per_magnetic_atom": -2.3}, {"order": "spins opposed in half of the Gd2–Gd2 pairs at 3.67 Å, all of the Gd1–Gd2 pairs at 3.89 Å and all of the Gd2–Gd2 pairs at 6.94 Å", "energy_meV_per_magnetic_atom": -2.3}, {"order": "parallel spins", "energy_meV_per_magnetic_atom": 0}]}, "structure": {"cell": {"a": 10.725, "b": 3.777, "c": 11.619}, "sites": [["Gd", "4c", 0.1239, 0.25, 0.2257], ["Gd", "4c", 0.131, 0.25, 0.5606], ["Hf", "4c", 0.1657, 0.25, 0.8884], ["O", "4c", 0.2325, 0.25, 0.0522], ["O", "4c", 0.2472, 0.25, 0.7331], ["O", "4c", 0.2635, 0.25, 0.3905], ["O", "4c", 0.4902, 0.25, 0.6509], ["O", "4c", 0.4988, 0.25, 0.1049]], "relaxed_in": "r²SCAN", "starting_structure": "a calculated one from the Alexandria database"}, "ground_state": {"method": "r²SCAN", "program": "dft", "energy_above_hull_meV_per_atom": 49}, "notes_on_the_results": {"notes": ["By their coarse meshes of k-points, the list's energies can be several meV off.", "The magnetic order is undecided, since the lowest states are too close to rank with confidence. One of them has a net moment of 3.5 μB per formula unit, and the values are for another. Spins are opposed in all of the Gd2–Gd2 pairs at 3.67 Å and in all of the Gd1–Gd2 pairs at 3.76 Å. The spins form alternating (100) layers, 2.7 Å apart.", "This is the lowest state found from 53 collinear starts. The list's distances and energies, per Gd, are from rougher runs with fewer k-points, on the structure relaxed from parallel spins. With the full k-points, and relaxed only where that promised a gain, this state lies 2.3 meV per Gd below parallel spins. Relaxing this order promised next to no gain, so its structure is the one to which the parallel start relaxed. The list leaves out further states, from −2.3 up."]}}